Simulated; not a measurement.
{"formula": "Ca3Mn2O6", "space_group": "I4/mmm", "property": "electronic permittivity and Born charges", "method": {"name": "HSE06 perturbation theory, with the ions held, on the structure from r²SCAN+U (U = 1.7 eV on Mn), in its magnetic order and averaged over that order's domains", "program": "dft", "known_error": "In our tests of HSE06 on 15 magnetic insulators, beside four in which it gave no value or didn't finish, the electronic permittivity was typically 6% from the measured one, and no crystal's mean error was much over 10%, except in two compounds of Eu, whose values were 20 and 51% too high."}, "notes": ["The indices and the reflectance, at normal incidence, hold well below the gap and above the vibrations, and the polarisability is by Clausius and Mossotti's relation. A single permittivity is a mean over directions, and the single index and the reflectance follow from the mean electronic permittivity. The principal indices are listed lowest first, and the birefringence is their spread.", "Tensors have x along a and y in the plane of a and b, and a Born tensor is that of the atom at its site's listed position, with a row for each direction of the field. An element's sites are numbered in the structure's order.", "The structure's stability wasn't tested in HSE06.", "The remaining notes are on the crystal's structure and ground state.", "In our tests on oxides, the gap in r²SCAN with a U missed measured ones by 0.5 eV on average, and was about as often too wide as too narrow.", "r²SCAN+U can choose the wrong magnetic order, or give one to a crystal that really has none."], "caution": "Some of these results are doubtful; see the notes after them.", "structure": {"cell": {"a": 3.733, "c": 19.165}, "sites": [["Ca", "2a", 0, 0, 0], ["Ca", "4e", 0, 0, 0.1854], ["Mn", "4e", 0, 0, 0.4056], ["O", "4e", 0, 0, 0.3014], ["O", "8g", 0, 0.5, 0.0809]], "relaxed_in": "r²SCAN+U (U = 1.7 eV on Mn)", "starting_structure": "a calculated one from the Alexandria database"}, "values": {"electronic_permittivity": 4.4, "refractive_index": 2.1, "principal_refractive_indices": [2.037, 2.127, 2.127], "birefringence": 0.09, "reflectance_below_the_gap": 0.125, "electronic_polarisability_Å3_per_formula_unit": 16.9, "electronic_permittivity_tensor": [[4.52, 0, 0], [0, 4.52, 0], [0, 0, 4.15]], "born_charges_e": [{"site": "Ca1", "mean": 2.4, "tensor": [[2.2, 0, 0], [0, 2.2, 0], [0, 0, 2.81]]}, {"site": "Ca2", "mean": 2.45, "tensor": [[2.32, 0, 0], [0, 2.32, 0], [0, 0, 2.7]]}, {"site": "Mn", "mean": 3.58, "tensor": [[4.36, 0, 0], [0, 4.36, 0], [0, 0, 2.02]]}, {"site": "O1", "mean": -2.33, "tensor": [[-1.88, 0, 0], [0, -1.88, 0], [0, 0, -3.24]]}, {"site": "O2", "mean": -2.45, "tensor": [[-4.25, 0, 0], [0, -1.65, 0], [0, 0, -1.44]]}]}, "ground_state": {"method": "r²SCAN+U", "program": "dft", "energy_above_hull_meV_per_atom": 62, "magnetic_order": "antiferromagnetic"}, "notes_on_the_results": {"notes": ["Where the gap without exact exchange is narrow or closed, as it is here, HSE06's electronic permittivity can be far off.", "The remaining notes are on the crystal's structure and ground state.", "Another structure of this formula, one built by analogy in space group R-3c, lies 52 meV per atom below the crystal."]}, "run_times": {"this_property": ["HSE06 single point (22 atoms, 36 k-points, spin-polarised): 4.2 min on 16 vCPUs (Intel Xeon).", "HSE06 DFPT permittivity and Born charges with their ground state (22 atoms, 36 k-points, further k-points of its own for the field's response, spin-polarised): 5.8 min on 32 vCPUs (Intel Xeon).", "Together these used 4.2 vCPU-hours."]}}